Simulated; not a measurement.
{"formula": "Mg3Sc4S8", "space_group": "C2/m", "property": "relaxed structure and formation energy", "method": {"name": "r²SCAN", "program": "dft", "known_error": "On compounds other than oxides and halides in our tests, it missed measured formation enthalpies by 0.06 eV per atom and volumes by 1.6% on average. Its competing phases and elements may have used any of our builds. Put on one zero, their energies agreed within 0.13 meV per atom in nine of ten, but about one magnetic run in fifty ended in another state."}, "notes": ["A learned potential took the relaxation's first steps, and DFT finished it. No distortion of lower symmetry was looked for, except any that an order of spins or orbitals brings, so the crystal may be unstable against one.", "The hull is built from a list of measured and predicted phases of these elements, in the same method. Most of those were relaxed by a learned potential and then loosely by DFT, which in a few left the potential's cell as it was.", "In our tests the cohesive energies of 22 transition metals missed by 0.4 eV per atom on average, and a compound carries its elements' errors in proportion.", "The states at the Fermi level are averaged over about 0.1 eV.", "A label such as Mg1 counts that element's sites, in the structure's order.", "The formation energy is relative to hcp Mg, hcp Sc (ferromagnetic in r²SCAN, unlike the real metal; the moments lower that metal by about 40 meV per Sc atom) and orthorhombic S₈.", "Our list of phases has no other structure of this formula, so none was compared."], "values": {"formation_energy_eV_per_atom": -1.949, "energy_above_hull_meV_per_atom": 50, "cohesive_energy_eV_per_atom": 4.94, "band_gap_eV": 0.0, "states_at_fermi_level_per_eV_per_atom": 0.28, "unenhanced_sommerfeld_coefficient_mJ_per_K2_per_mol_of_atoms": 0.67, "density_g_per_cm3": 3.0, "volume_Å3_per_atom": 18.77, "magnetic_order": "none", "dimensions_of_bonding": 3, "is_polar": false, "nearest_neighbours_Å": {"Sc–S": 2.57, "Mg–S": 2.58}, "neighbours": {"Mg1 and Mg2": "6 S at 2.58 to 2.61 Å [MgS₆ octahedron]", "Sc1 and Sc3": "6 S at 2.59 to 2.62 Å [ScS₆ octahedron]", "Sc2": "6 S (2 at 2.57 and 4 at 2.59 Å) [ScS₆ octahedron]", "S1": "3 Mg (1 at 2.58 and 2 at 2.60 Å) and 3 Sc at 2.61 Å", "S2": "3 Sc (1 at 2.59 and 2 at 2.60 Å) and 2 Mg at 2.61 Å", "S3": "4 Sc (3 at 2.59 and 1 at 2.62 Å) and 1 Mg at 2.61 Å", "S4": "2 Sc at 2.57 and 2.60 Å and 3 Mg at 2.59 Å"}, "shortest_distances_of_other_pairs_Å": {"Mg–Mg": 3.67, "Mg–Sc": 3.67, "Sc–Sc": 3.67}, "lowest_mixture_of_other_formulas": [{"formula": "MgS", "space_group": "Fm-3m", "share_of_atoms": 0.4, "formation_energy_eV_per_atom": -1.677, "structure_is_from": "the Materials Project"}, {"formula": "Sc5S6", "space_group": "C2/m", "share_of_atoms": 0.367, "formation_energy_eV_per_atom": -2.213, "structure_is_from": "Alexandria"}, {"formula": "Sc3S4", "space_group": "C2/m", "share_of_atoms": 0.233, "formation_energy_eV_per_atom": -2.217, "structure_is_by_analogy": true}], "energy_above_that_mixture_meV_per_atom": 50}, "structure": {"cell": {"a": 10.39, "b": 10.378, "c": 7.352, "beta": 134.74}, "sites": [["Mg", "2a", 0, 0, 0], ["Mg", "4e", 0.25, 0.25, 0], ["Sc", "2b", 0, 0.5, 0], ["Sc", "2d", 0, 0.5, 0.5], ["Sc", "4f", 0.25, 0.25, 0.5], ["S", "4g", 0, 0.2482, 0], ["S", "4h", 0, 0.2509, 0.5], ["S", "4i", 0.2501, 0, 0.4989], ["S", "4i", 0.2532, 0, 0.0072]], "relaxed_in": "r²SCAN", "before_relaxation": {"source": "a calculated one from the Alexandria database", "space_group": "C2/m", "cell": {"a": 10.409, "b": 10.408, "c": 7.367, "beta": 134.66}, "sites": [["Mg", "2a", 0, 0, 0], ["Mg", "4e", 0.25, 0.25, 0], ["Sc", "2b", 0, 0.5, 0], ["Sc", "2d", 0, 0.5, 0.5], ["Sc", "4f", 0.25, 0.25, 0.5], ["S", "4g", 0, 0.2482, 0], ["S", "4h", 0, 0.2505, 0.5], ["S", "4i", 0.2496, 0, 0.4992], ["S", "4i", 0.2529, 0, 0.0066]]}}, "notes_on_the_results": {"notes": ["Through its 6 S, Mg1 shares edges with 4 Mg and 6 Sc, and corners with 6 Sc. Through its 6 S, Mg2 shares edges with 2 Mg and 8 Sc, and corners with 6 Mg (Mg–S–Mg 178 to 180°). Through its 6 S, Sc1 shares edges with 4 Mg and 6 Sc, and corners with 6 Mg. Through its 6 S, Sc2 shares edges with 6 Mg and 6 Sc. Through its 6 S, Sc3 shares edges with 6 Mg and 4 Sc, and corners with 6 Sc (Sc–S–Sc 179 to 180°).", "No lower state came from starting with parallel or opposed spins. The first, coarse run had moments, which died in the relaxation.", "Its electrons could fill whole bands, but these overlap the next by at least 1.20 eV."]}, "run_times": {"relaxation_and_ground_state": ["The learned potential PET-MAD, first guess at the structure, which DFT may not use (15 atoms): 13 s on 4 vCPUs (AMD EPYC).", "r²SCAN single point, 3 runs (15 atoms): from 13 s (3×3×3 k-mesh, spin-polarised) to 15 s (128 k-points, light settings) on 4 vCPUs (AMD EPYC), summing to 42 s.", "r²SCAN single point, 9 runs: from 7 s (15 atoms, 5×5×5 k-mesh, spin-polarised, light settings) to 25 s (30 atoms, 64 k-points, spin-polarised, light settings) on 16 vCPUs (AMD EPYC), summing to 2.1 min.", "r²SCAN relaxation, 2 runs (15 atoms, 5×5×5 k-mesh, spin-polarised, 4 steps): 15 to 17 s each on 16 vCPUs (AMD EPYC).", "r²SCAN single point with band energies (15 atoms, 180 k-points, bands at 239 k-points): 21 s on 16 vCPUs (AMD EPYC).", "Together these used 52 vCPU-minutes."]}}